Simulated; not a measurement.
{"material": "Pb(001) on NiSi(111) (MnP structure)", "family": "metal films on silicides and a germanide", "design": {"metal": "Pb(001)", "substrate": "NiSi(111)"}, "interface": "Pb(001) on NiSi(111) (MnP structure)", "metal_structure": "fcc", "model": "A clean film on a clean face, at 0 K. It is strained to a common cell with at least six of its atoms to a layer, and never to a smaller one or a multiple of that, even where the two lattices match, so it usually meets the face at many different sites. The work of adhesion is the work to part them, or twice the metal's surface energy if that is less. The contact angle follows from it by the Young–Dupré equation.", "method": "r²SCAN+rVV10 with PAW at 450 eV, in the DFT code. The learned potential PET-MAD searched for the face's reconstruction and the film's placing, and DFT relaxed the lowest that it found, with the ceramic's lower half held and the film's outer layers rigid. There is no dipole correction. Each material's crystal and surface energy, and an insulator's band edges, were calculated once beforehand, and aren't among this design's timed runs.", "check_against_measurements": {"summary": "No measurement of wetting was found for these crystals, so the values are unchecked. On insulating oxides and halides, the same method's changes were 0.73 J/m² off, against 0.84 for predicting none.", "properties": {}}, "work_of_adhesion_J_per_m2": 0.93, "work_to_part_J_per_m2": 1.46, "work_to_part_before_sides_relax_J_per_m2": 1.66, "work_to_part_by_PET_MAD_J_per_m2": 1.14, "given_back_as_sides_relax_J_per_m2": {"film": 0.14, "ceramic": 0.07}, "contact_angle_degrees": 0, "metal_surface_energy_J_per_m2": 0.47, "ceramic_surface_energy_mean_of_both_faces_J_per_m2": 2.08, "first_layer_above_highest_ceramic_atom_angstrom": 1.88, "first_layer_to_nearest_ceramic_atom": {"Pb–Ni": {"least_angstrom": 2.61, "mean_angstrom": 2.81, "film_atoms": 9, "film_atoms_near_the_least": 7, "near_means_within_angstrom": 0.35}, "Pb–Si": {"least_angstrom": 2.87, "mean_angstrom": 3.02, "film_atoms": 9, "film_atoms_near_the_least": 7, "near_means_within_angstrom": 0.35}}, "in_the_top_angstrom_of_a_cell_of_the_bare_face": "3 Ni and 4 Si", "area_angstrom2": 113.7, "film_principal_strains": [0.0697, -0.0377], "angle_as_laid_between_film_shortest_in_plane_bond_and_face_shortest_repeat_degrees": 10.9, "k_mesh": [4, 2, 1], "crystals": ["NiSi is indexed in Pnma, with a = 5.106 Å, b = 3.337 Å, c = 5.549 Å, as DFT relaxed it. It started from the Crystallography Open Database's entry 2300558, which PET-MAD relaxed first."], "structure_relaxed_by_PET_MAD": {"cell_angstrom": [[4.275, 6.212, 0.0], [-14.025, 6.212, 0.0], [0.0, 0.0, 29.524]], "elements": ["Ni", "Ni", "Ni", "Si", "Si", "Si", "Ni", "Ni", "Ni", "Si", "Si", "Si", "Si", "Si", "Si", "Ni", "Ni", "Ni", "Si", "Si", "Si", "Ni", "Ni", "Ni", "Ni", "Ni", "Ni", "Si", "Si", "Si", "Ni", "Ni", "Ni", "Si", "Si", "Si", "Si", "Si", "Si", "Ni", "Ni", "Ni", "Si", "Si", "Si", "Ni", "Ni", "Ni", "Ni", "Ni", "Ni", "Si", "Si", "Si", "Ni", "Ni", "Ni", "Si", "Si", "Si", "Si", "Si", "Si", "Ni", "Ni", "Ni", "Si", "Si", "Si", "Ni", "Ni", "Ni", "Ni", "Ni", "Ni", "Si", "Si", "Si", "Ni", "Ni", "Ni", "Si", "Si", "Si", "Si", "Si", "Si", "Ni", "Ni", "Ni", "Si", "Si", "Si", "Ni", "Ni", "Ni", "Pb", "Pb", "Pb", "Pb", "Pb", "Pb", "Pb", "Pb", "Pb", "Pb", "Pb", "Pb", "Pb", "Pb", "Pb", "Pb", "Pb", "Pb", "Pb", "Pb", "Pb", "Pb", "Pb", "Pb", "Pb", "Pb", "Pb", "Pb", "Pb", "Pb", "Pb", "Pb", "Pb", "Pb", "Pb", "Pb"], "positions_angstrom": [[-5.387, 9.646, 5.5], [-11.487, 9.646, 5.5], [-3.562, 3.434, 5.5], [-7.55, 9.179, 5.784], [0.375, 2.966, 5.784], [-5.725, 2.966, 5.784], [-9.238, 10.755, 6.157], [-1.313, 4.543, 6.157], [-7.412, 4.543, 6.157], [-11.949, 6.2, 6.136], [0.251, 6.2, 6.136], [-5.849, 6.2, 6.136], [-9.584, 5.547, 6.048], [2.616, 5.547, 6.048], [-3.484, 5.547, 6.048], [-8.024, 7.055, 6.418], [-0.099, 0.843, 6.418], [-1.924, 7.055, 6.418], [-3.733, 8.477, 6.472], [-9.833, 8.477, 6.472], [-1.908, 2.265, 6.472], [-5.943, 8.16, 7.347], [-12.043, 8.16, 7.347], [-4.117, 1.948, 7.347], [-6.888, 10.644, 7.529], [1.037, 4.431, 7.529], [-5.063, 4.431, 7.529], [-7.3, 4.106, 8.31], [-9.125, 10.318, 8.31], [-1.2, 4.106, 8.31], [-9.026, 5.622, 8.47], [3.174, 5.622, 8.47], [-2.926, 5.622, 8.47], [-7.624, 7.382, 8.656], [0.301, 1.17, 8.656], [-1.525, 7.382, 8.656], [-5.173, 6.4, 8.691], [-11.273, 6.4, 8.691], [0.927, 6.4, 8.691], [-3.765, 8.162, 8.837], [-9.865, 8.162, 8.837], [-1.939, 1.95, 8.837], [-5.483, 9.692, 9.061], [-11.583, 9.692, 9.061], [-3.658, 3.48, 9.061], [-7.723, 9.371, 9.784], [0.202, 3.158, 9.784], [-5.898, 3.158, 9.784], [-8.698, 11.857, 10.06], [-0.78, 5.644, 10.075], [-6.874, 5.631, 10.065], [-9.114, 5.335, 10.777], [3.082, 5.351, 10.766], [-3.02, 5.329, 10.779], [-4.736, 6.856, 10.98], [-10.834, 6.86, 10.996], [1.371, 6.873, 10.996], [-3.323, 8.618, 11.139], [-9.43, 8.615, 11.139], [-1.495, 2.417, 11.158], [-6.987, 7.621, 11.178], [0.958, 1.428, 11.191], [-0.867, 7.641, 11.205], [-5.576, 9.381, 11.342], [-11.671, 9.402, 11.363], [-3.742, 3.177, 11.362], [-7.28, 10.911, 11.541], [0.643, 4.71, 11.548], [-5.473, 4.69, 11.573], [-7.729, 4.389, 12.329], [-9.528, 10.61, 12.263], [-1.621, 4.392, 12.34], [-2.543, 6.86, 12.514], [-8.678, 6.861, 12.532], [-0.721, 0.671, 12.528], [-4.787, 6.59, 13.294], [-10.858, 6.559, 13.344], [1.34, 6.571, 13.334], [-6.579, 8.006, 13.42], [-12.607, 8.046, 13.474], [-0.43, 8.036, 13.5], [-5.033, 9.554, 13.718], [-11.084, 9.648, 13.752], [-3.239, 3.492, 13.754], [-2.72, 8.799, 13.69], [-8.784, 8.823, 13.696], [-0.801, 2.648, 13.706], [-7.266, 10.512, 13.762], [0.707, 4.334, 13.773], [-5.472, 4.325, 13.819], [-13.213, 5.902, 13.97], [-1.024, 5.89, 14.067], [-7.197, 5.894, 14.08], [-9.334, 5.414, 14.532], [2.933, 5.528, 14.581], [-3.229, 5.564, 14.552], [-2.007, 5.404, 16.886], [-2.118, 1.828, 16.146], [1.339, 4.77, 16.53], [-5.335, 6.073, 16.332], [-5.608, 2.633, 16.244], [-9.123, 6.969, 16.646], [-5.282, 9.808, 16.6], [-12.651, 7.65, 16.344], [-9.042, 10.408, 16.307], [0.071, 6.9, 18.981], [-0.404, 3.246, 18.963], [-0.662, -0.079, 18.946], [-3.561, 7.67, 18.937], [-4.086, 4.098, 19.047], [-7.165, 8.267, 18.979], [-7.438, 4.844, 18.87], [-10.832, 8.957, 18.992], [-11.248, 5.533, 18.872], [-1.991, 5.533, 21.547], [-2.333, 2.082, 21.547], [1.6, 4.843, 21.547], [-5.583, 6.224, 21.547], [-5.924, 2.772, 21.547], [-9.175, 6.914, 21.547], [-5.242, 9.675, 21.547], [-12.766, 7.604, 21.547], [-8.833, 10.365, 21.547], [-0.025, 6.914, 24.024], [-0.366, 3.463, 24.024], [-0.708, 0.011, 24.024], [-3.616, 7.604, 24.024], [-3.958, 4.153, 24.024], [-7.208, 8.294, 24.024], [-7.55, 4.843, 24.024], [-10.8, 8.985, 24.024], [-11.141, 5.533, 24.024]]}, "structure_relaxed_by_DFT": {"cell_angstrom": [[4.275, 6.212, 0.0], [-14.025, 6.212, 0.0], [0.0, 0.0, 29.524]], "elements": ["Ni", "Ni", "Ni", "Si", "Si", "Si", "Ni", "Ni", "Ni", "Si", "Si", "Si", "Si", "Si", "Si", "Ni", "Ni", "Ni", "Si", "Si", "Si", "Ni", "Ni", "Ni", "Ni", "Ni", "Ni", "Si", "Si", "Si", "Ni", "Ni", "Ni", "Si", "Si", "Si", "Si", "Si", "Si", "Ni", "Ni", "Ni", "Si", "Si", "Si", "Ni", "Ni", "Ni", "Ni", "Ni", "Ni", "Si", "Si", "Si", "Ni", "Ni", "Ni", "Si", "Si", "Si", "Si", "Si", "Si", "Ni", "Ni", "Ni", "Si", "Si", "Si", "Ni", "Ni", "Ni", "Ni", "Ni", "Ni", "Si", "Si", "Si", "Ni", "Ni", "Ni", "Si", "Si", "Si", "Si", "Si", "Si", "Ni", "Ni", "Ni", "Si", "Si", "Si", "Ni", "Ni", "Ni", "Pb", "Pb", "Pb", "Pb", "Pb", "Pb", "Pb", "Pb", "Pb", "Pb", "Pb", "Pb", "Pb", "Pb", "Pb", "Pb", "Pb", "Pb", "Pb", "Pb", "Pb", "Pb", "Pb", "Pb", "Pb", "Pb", "Pb", "Pb", "Pb", "Pb", "Pb", "Pb", "Pb", "Pb", "Pb", "Pb"], "positions_angstrom": [[-5.387, 9.646, 5.5], [-11.487, 9.646, 5.5], [-3.562, 3.434, 5.5], [-7.55, 9.179, 5.784], [0.375, 2.966, 5.784], [-5.725, 2.966, 5.784], [-9.238, 10.755, 6.157], [-1.313, 4.543, 6.157], [-7.412, 4.543, 6.157], [-11.949, 6.2, 6.136], [0.251, 6.2, 6.136], [-5.849, 6.2, 6.136], [-9.584, 5.547, 6.048], [2.616, 5.547, 6.048], [-3.484, 5.547, 6.048], [-8.024, 7.055, 6.418], [-0.099, 0.843, 6.418], [-1.924, 7.055, 6.418], [-3.733, 8.477, 6.472], [-9.833, 8.477, 6.472], [-1.908, 2.265, 6.472], [-5.943, 8.16, 7.347], [-12.043, 8.16, 7.347], [-4.117, 1.948, 7.347], [-6.888, 10.644, 7.529], [1.037, 4.431, 7.529], [-5.063, 4.431, 7.529], [-7.3, 4.106, 8.31], [-9.125, 10.318, 8.31], [-1.2, 4.106, 8.31], [-9.026, 5.622, 8.47], [3.174, 5.622, 8.47], [-2.926, 5.622, 8.47], [-7.624, 7.382, 8.656], [0.301, 1.17, 8.656], [-1.525, 7.382, 8.656], [-5.173, 6.4, 8.691], [-11.273, 6.4, 8.691], [0.927, 6.4, 8.691], [-3.765, 8.162, 8.837], [-9.865, 8.162, 8.837], [-1.939, 1.95, 8.837], [-5.483, 9.692, 9.061], [-11.583, 9.692, 9.061], [-3.658, 3.48, 9.061], [-7.723, 9.371, 9.784], [0.202, 3.158, 9.784], [-5.898, 3.158, 9.784], [-8.698, 11.851, 10.052], [-0.781, 5.638, 10.067], [-6.876, 5.623, 10.058], [-9.119, 5.329, 10.779], [3.076, 5.344, 10.765], [-3.027, 5.322, 10.777], [-4.741, 6.852, 10.981], [-10.841, 6.857, 11.004], [1.362, 6.869, 10.998], [-3.33, 8.626, 11.138], [-9.435, 8.618, 11.136], [-1.502, 2.419, 11.156], [-6.994, 7.616, 11.161], [0.95, 1.422, 11.181], [-0.879, 7.636, 11.187], [-5.585, 9.377, 11.337], [-11.68, 9.395, 11.359], [-3.752, 3.171, 11.355], [-7.294, 10.905, 11.532], [0.631, 4.703, 11.54], [-5.488, 4.68, 11.565], [-7.748, 4.386, 12.358], [-9.542, 10.607, 12.272], [-1.638, 4.391, 12.347], [-2.553, 6.857, 12.495], [-8.681, 6.861, 12.51], [-0.726, 0.666, 12.513], [-4.787, 6.573, 13.288], [-10.861, 6.53, 13.349], [1.336, 6.536, 13.323], [-6.586, 7.981, 13.389], [-12.614, 8.017, 13.458], [-0.434, 8.007, 13.463], [-5.056, 9.518, 13.72], [-11.101, 9.616, 13.738], [-3.253, 3.451, 13.742], [-2.716, 8.79, 13.68], [-8.774, 8.82, 13.696], [-0.799, 2.643, 13.696], [-7.264, 10.496, 13.723], [0.696, 4.311, 13.746], [-5.469, 4.299, 13.785], [-13.212, 5.887, 13.974], [-1.022, 5.878, 14.057], [-7.173, 5.895, 14.078], [-9.305, 5.386, 14.476], [2.932, 5.492, 14.535], [-3.224, 5.519, 14.504], [-2.002, 5.429, 16.843], [-2.121, 1.76, 16.08], [1.35, 4.731, 16.472], [-5.307, 5.975, 16.304], [-5.644, 2.618, 16.232], [-9.105, 6.899, 16.593], [-5.25, 9.788, 16.589], [-12.662, 7.605, 16.387], [-9.155, 10.369, 16.27], [0.071, 6.888, 18.912], [-0.415, 3.202, 18.859], [-0.696, -0.077, 18.952], [-3.617, 7.646, 18.921], [-4.097, 4.072, 18.965], [-7.189, 8.234, 18.909], [-7.453, 4.809, 18.87], [-10.829, 8.892, 18.977], [-11.306, 5.507, 18.735], [-1.985, 5.528, 21.431], [-2.326, 2.077, 21.431], [1.607, 4.838, 21.431], [-5.576, 6.218, 21.431], [-5.918, 2.767, 21.431], [-9.168, 6.909, 21.431], [-5.235, 9.67, 21.431], [-12.76, 7.599, 21.431], [-8.826, 10.36, 21.431], [-0.018, 6.909, 23.908], [-0.36, 3.457, 23.908], [-0.701, 0.006, 23.908], [-3.61, 7.599, 23.908], [-3.951, 4.148, 23.908], [-7.201, 8.289, 23.908], [-7.543, 4.838, 23.908], [-10.793, 8.979, 23.908], [-11.135, 5.528, 23.908]]}, "work_of_adhesion_is_capped": "The calculated work to part is larger than the metal's own work of cohesion, so the work of adhesion is the latter. The work to part is the interface's, and a margin of under about 0.1 J/m² doesn't settle which would break first.", "notes_on_the_results": {"warnings": ["The ceramic's top, from which the height is taken, is at its highest Ni, and 0.20 Å above the bare face's. Of the atoms in its outer 1 Å, 4 of 9 Ni have risen by 0.11 to 0.20 Å. The rest have kept their heights within 0.1 Å."]}, "run_times": ["search of a film's placings with PET-MAD (132 atoms): 102 s on 16 vCPUs (AMD EPYC).", "r²SCAN+rVV10 relaxation of a slab, 5 runs (36 to 132 atoms): 28 to 260 s each on 16 vCPUs (AMD EPYC)."]}